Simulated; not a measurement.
{"formula": "Sc4Al3", "space_group": "P6/mmm", "property": "plasma frequency and Fermi velocity", "method": {"name": "r²SCAN", "program": "The DFT code and BoltzTraP2 26.3.1", "known_error": "In our tests on 28 metals, its plasma frequencies missed the measured ones by 13% in the median and were mostly too high, most of all in the magnets Fe and FeSn, at 1.7 and 2.6 times the measured."}, "notes": ["BoltzTraP2 interpolated the bands from 793 irreducible k-points. The sums over the Fermi surface are at 300 K, without spin–orbit coupling. The plasma frequency is Drude's, unscreened. All electrons are taken to have one mean free path λ, which isn't calculated. Correlations that make electrons heavier are left out.", "These are the figures of the magnetic order that is given, and can change much with that order."], "caution": "The crystal's structure or ground state is in some doubt; see the notes after the results.", "structure": {"cell": {"a": 5.47, "c": 5.462}, "sites": [["Sc", "2c", "1/3", "2/3", 0], ["Sc", "2e", 0, 0, 0.2572], ["Al", "3g", 0.5, 0, 0.5]], "relaxed_in": "r²SCAN", "starting_structure": "a calculated one from the Alexandria database"}, "values": {"plasma_frequency_eV": 4.06, "rms_fermi_velocity_1e5_m_per_s": 3.49, "resistivity_times_mean_free_path_1e-16_ohm_m2": 11.1, "lowest_plasma_frequency_eV": 3.87, "highest_plasma_frequency_eV": 4.15, "resistivity_times_mean_free_path_along_best_axis_1e-16_ohm_m2": 10.7, "resistivity_times_mean_free_path_along_worst_axis_1e-16_ohm_m2": 11.8, "spin_polarisation_of_current_percent": -12}, "ground_state": {"method": "r²SCAN", "program": "dft", "energy_above_hull_meV_per_atom": 92, "magnetic_order": "ferromagnetic", "kind_of_order_is_decided_in_this_method": false}, "notes_on_the_results": {"notes": ["The plasma frequency is 4.15 eV in the ab plane and 3.87 along c, with a root mean square of 4.06.", "The resistivity times λ is 10.7 × 10⁻¹⁶ Ω m² in the ab plane and 11.8 along c, with a harmonic mean of 11.1.", "The mean plasma frequency is 2.69 eV for the majority spin and 3.04 eV for the minority spin, which add in squares. In these sums the two spins have 0.47 and 0.58 states per eV and atom, with root-mean-square velocities of 3.47 and 3.52 × 10⁵ m/s. With one relaxation time, the current's spin polarisation is 12%, in favour of the minority spin.", "The remaining notes are on the crystal's structure and ground state.", "The magnetic order is undecided, since the lowest states are too close to rank with confidence. DFT often gives a metal weak moments that the real one lacks, so this one's may not be real."]}, "run_times": {"this_property": ["r²SCAN single point with band energies, 7 runs (7 atoms, 9×9×9 k-mesh, spin-polarised): from 8 s (bands at 297 k-points) to 25 s (bands at 793 k-points) on 16 vCPUs, summing to 1.8 min.", "BoltzTraP2, band interpolation and Boltzmann transport, 4 runs (7 atoms): from 6 s (13 bands, 60 irreducible k-points) to 15 s (14 bands, 793 irreducible k-points) on 4 vCPUs (AMD EPYC), summing to 35 s.", "Together these used 31 vCPU-minutes."]}}